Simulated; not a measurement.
{"material": "amorphous SiO₂/largely crystalline HfO₂ with an oxide layer of 75% Ba and 25% Dy", "family": "dipole layers between amorphous silica and largely crystalline hafnia", "design": {"dopant": "Ba", "codopant": "Dy", "share": 25}, "added_cations_1e14_per_cm2": {"Ba": 5.44, "Dy": 1.81}, "method": "Learned potentials made this structure. NEP89 quenched the two films, and PET-MAD relaxed them, and then, with every mass set to 25 u, melted the middle of the stack at 5000 K, held it at 3200 K for 4.5 ps, cooled it to 1400 K in 9 ps and then to 100 K, and relaxed it. r²SCAN in our DFT code at 500 eV (PAW, Γ point, dipole correction) then relaxed it for up to 12 steps, towards 0.12 eV/Å. Atoms tagged 0 stayed where the potentials put them, and those tagged 2 moved as one body. The undoped stacks' and crystalline oxides' values were calculated beforehand in our DFT code, with the same PAW files. A threshold shift is the vacuum step of a blank, which is the same stack with a layer of HfO₂, less this stack's. The learned potential is poor for open 4f shells, so it melted Y in place of Dy, and only the DFT relaxation tells the two apart. There Dy is trivalent, with its 4f electrons held in the core, so their levels are left out of the gap.", "check_against_measurements": "This method missed its check: for six elements, differences between mean shifts were 0.32 V off, where 0.25 was allowed and predicting no change gives 0.44. That supports a large change's direction, and not its size. The other quantities are unchecked. No measured shift was compared for Ba. Measured with Dy alone, in other stacks: about −0.25 V from a 1 nm cap, of which an unknown share reached the interface (Van Elshocht et al., Journal of Vacuum Science and Technology B 27, 209, 2009).", "limits": "There is no silicon channel, gate metal or fixed charge, and the layer was put at the interface by hand. The potentials have no explicit long-range electrostatics. PET-MAD's energies favour large dipoles more than r²SCAN's do, so it probably exaggerates differences between layers. The slab's free faces can set its gap. The melt's height is fixed by an assumed volume for each oxide, which the added thickness mostly repeats.", "note": "This is one small glass. Its step scatters from glass to glass by 0.6 to 1.2 V, depending on the layer, so only the mean of many is a prediction. A state's shares are as our DFT code divides it among the atoms, and another division would give other shares.", "caution": "Some of these results are doubtful; see the notes after them.", "zero_of_the_shifts": "The blank only adds HfO₂ to HfO₂, which should shift nothing, yet its vacuum step lies 0.26 ± 0.05 V from that of the stack with no layer, for an unknown cause. So the zero of these shifts is unsure by about that much, and those from the blank were mostly more negative than the measured ones.", "threshold_shift_of_all_cells_V": {"mean": -1.202, "standard_error": 0.08, "cells": 128, "mean_from_the_stack_with_no_layer": -0.937}, "r2SCAN": {"vacuum_step_hafnia_less_silica_eV": 1.012, "slab_gap_eV": 2.609, "highest_filled_state_shares": {"O": 0.94, "Si": 0.0, "Hf": 0.05, "Ba": 0.0, "Dy": 0.0}, "lowest_empty_state_shares": {"O": 0.66, "Si": 0.25, "Hf": 0.0, "Ba": 0.09, "Dy": 0.0}, "threshold_shift_V": -2.303, "largest_force_left_eV_per_angstrom": 0.629, "dopants": {"Ba": {"effective_coordination_number": 4.71, "oxygen_bond_angstrom": 2.666, "share_of_its_oxygens_on_Si": 0.86, "share_of_its_oxygens_on_Hf": 0.21}, "Dy": {"effective_coordination_number": 5.35, "oxygen_bond_angstrom": 2.248, "share_of_its_oxygens_on_Si": 0.33, "share_of_its_oxygens_on_Hf": 0.67}}, "Si_O_Si_bridges": 40, "oxygens_on_one_Si": 16, "O_O_bonds": 0}, "structure_from_the_learned_potentials": {"cell_angstrom": [10.5, 10.5, 30.0], "elements": "O Si O Si O O O Si Si Si Si O O O O O O O Si O O O O O O O O Si Si O O O Si Si Si Si O O O O O Si O Si Si O O Si O O O Si Si Si O O Si O O O O O O O O O O Si Si O O Si O O O Hf Hf O O O O Hf Hf O O Hf O O O Hf Hf O Hf O O O O O O Hf Hf Hf O Hf Hf O O O O O O O O O Hf Hf Hf O O O O Hf Hf O O O Hf O O Hf O Hf Hf O Hf O O O O Hf O O O O Ba O Dy O O Ba O O O Dy O Ba O Ba Ba Ba O", "tags": "00011100100010000111001100100010110000110000111000011111110011111011111012211122112222122111112111222211121111111112222122222211112121212212222211111111111111111", "positions_angstrom": [[5.39, 8.342, 6.0], [2.246, 3.444, 6.083], [2.34, 6.485, 8.068], [3.49, 9.293, 10.982], [9.006, 5.343, 10.671], [8.079, 9.288, 16.113], [1.194, 2.421, 5.366], [0.856, 8.887, 6.582], [8.03, 5.991, 9.526], [4.861, 2.137, 6.698], [2.404, 6.354, 6.438], [0.125, 1.775, 7.691], [9.742, 9.549, 10.538], [1.341, 10.381, 6.144], [5.27, 7.155, 8.315], [6.27, 3.005, 6.71], [5.158, 4.375, 8.558], [3.733, 3.086, 10.453], [2.798, 1.781, 10.814], [0.466, 6.485, 13.533], [3.773, 2.955, 5.791], [7.704, 4.504, 8.594], [2.51, 6.276, 15.338], [6.028, 2.338, 18.794], [3.962, 6.274, 6.07], [1.108, 8.76, 8.179], [2.486, 8.269, 10.151], [6.443, 4.4, 7.563], [5.823, 9.786, 6.613], [7.312, 9.922, 6.024], [7.272, 9.025, 9.928], [1.628, 7.661, 5.844], [6.308, 2.461, 17.132], [7.331, 7.891, 15.685], [0.986, 2.712, 8.671], [5.941, 8.342, 9.171], [6.418, 5.698, 6.571], [5.719, 9.681, 8.242], [3.508, 0.377, 10.482], [1.99, 4.251, 13.92], [4.353, 1.982, 8.249], [0.433, 1.247, 6.188], [5.031, 0.62, 6.14], [8.786, 10.09, 6.577], [2.041, 5.911, 13.829], [4.917, 8.593, 10.495], [3.216, 9.337, 12.519], [1.553, 7.498, 9.081], [9.752, 8.802, 6.314], [9.444, 0.815, 5.725], [1.853, 4.984, 5.748], [1.232, 3.14, 13.063], [0.081, 4.986, 10.558], [9.972, 7.103, 14.706], [2.246, 2.037, 12.302], [0.4, 2.203, 14.036], [8.083, 0.363, 15.587], [6.289, 2.454, 10.126], [0.121, 3.906, 9.318], [8.699, 10.322, 8.192], [8.858, 7.348, 8.881], [6.69, 6.594, 10.141], [8.851, 0.558, 20.397], [0.848, 6.346, 10.065], [1.472, 1.785, 9.87], [2.088, 3.343, 7.682], [0.545, 4.053, 11.804], [8.804, 8.991, 9.401], [4.988, 2.915, 9.395], [6.837, 1.051, 16.434], [7.915, 0.341, 13.994], [5.295, 6.881, 6.713], [5.899, 5.706, 18.941], [7.791, 0.526, 24.63], [7.462, 9.276, 22.817], [4.638, 5.824, 20.508], [9.713, 9.262, 20.503], [0.786, 7.463, 20.959], [10.231, 0.53, 24.579], [4.934, 9.282, 22.62], [3.041, 6.301, 12.682], [2.104, 3.986, 19.299], [1.1, 4.025, 23.105], [2.54, 4.024, 24.632], [4.981, 7.53, 24.579], [8.936, 5.776, 24.205], [0.577, 2.267, 18.861], [7.79, 4.025, 24.634], [2.213, 2.275, 22.818], [9.963, 2.142, 20.565], [7.325, 7.542, 19.093], [3.616, 4.055, 20.676], [7.265, 4.182, 19.223], [6.018, 0.533, 21.011], [2.541, 0.524, 24.632], [8.718, 7.506, 20.797], [5.907, 9.003, 18.772], [0.925, 0.681, 21.014], [7.463, 2.277, 22.818], [3.685, 5.775, 24.207], [3.686, 9.274, 24.205], [6.35, 4.027, 23.107], [0.683, 5.781, 18.949], [9.862, 5.78, 20.496], [2.087, 7.673, 19.396], [2.213, 9.276, 22.817], [1.591, 7.825, 17.394], [6.111, 7.512, 20.924], [8.47, 5.784, 19.006], [0.856, 4.039, 20.943], [3.219, 2.276, 18.978], [6.116, 3.999, 20.953], [8.827, 3.817, 20.463], [9.5, 0.849, 16.23], [4.777, 2.19, 20.481], [1.099, 0.526, 23.106], [8.936, 2.276, 24.207], [10.231, 4.031, 24.576], [10.185, 2.283, 22.621], [8.862, 8.799, 18.65], [7.791, 7.525, 24.631], [1.1, 7.526, 23.104], [8.936, 9.275, 24.206], [2.54, 7.524, 24.63], [10.184, 9.285, 22.62], [10.184, 5.784, 22.62], [4.852, 9.339, 20.461], [0.767, 9.408, 19.227], [1.711, 0.434, 17.115], [1.251, 5.936, 16.932], [2.213, 5.774, 22.817], [2.098, 0.57, 19.305], [6.35, 7.526, 23.106], [3.579, 0.533, 20.725], [6.35, 0.525, 23.105], [5.007, 2.924, 16.362], [7.463, 5.775, 22.819], [10.232, 7.531, 24.576], [3.596, 7.573, 20.746], [3.686, 2.275, 24.208], [4.935, 2.281, 22.623], [4.98, 4.03, 24.578], [4.981, 0.527, 24.578], [4.934, 5.784, 22.622], [4.121, 5.886, 10.664], [0.048, 8.58, 15.012], [10.405, 9.373, 17.133], [3.293, 9.359, 18.946], [7.477, 3.593, 17.262], [6.614, 9.069, 12.753], [3.158, 5.846, 18.816], [5.909, 8.208, 14.994], [8.336, 7.282, 14.439], [0.716, 2.196, 16.499], [10.075, 6.079, 15.956], [8.559, 1.847, 10.004], [1.79, 4.016, 17.168], [4.915, 5.419, 16.46], [4.513, 9.897, 16.742], [0.654, 10.032, 13.048], [7.144, 7.004, 16.983]]}, "structure_after_r2SCAN": {"cell_angstrom": [10.5, 10.5, 30.0], "elements": "O Si O Si O O O Si Si Si Si O O O O O O O Si O O O O O O O O Si Si O O O Si Si Si Si O O O O O Si O Si Si O O Si O O O Si Si Si O O Si O O O O O O O O O O Si Si O O Si O O O Hf Hf O O O O Hf Hf O O Hf O O O Hf Hf O Hf O O O O O O Hf Hf Hf O Hf Hf O O O O O O O O O Hf Hf Hf O O O O Hf Hf O O O Hf O O Hf O Hf Hf O Hf O O O O Hf O O O O Ba O Dy O O Ba O O O Dy O Ba O Ba Ba Ba O", "tags": "00011100100010000111001100100010110000110000111000011111110011111011111012211122112222122111112111222211121111111112222122222211112121212212222211111111111111111", "positions_angstrom": [[5.39, 8.342, 6.0], [2.246, 3.444, 6.083], [2.34, 6.485, 8.068], [3.505, 9.279, 10.975], [8.996, 5.4, 10.664], [7.926, 9.135, 15.333], [1.194, 2.421, 5.366], [0.856, 8.887, 6.582], [8.03, 6.004, 9.491], [4.861, 2.137, 6.698], [2.404, 6.354, 6.438], [0.125, 1.775, 7.691], [9.662, 9.56, 10.602], [1.341, 10.381, 6.144], [5.27, 7.155, 8.315], [6.27, 3.005, 6.71], [5.158, 4.375, 8.558], [3.801, 3.021, 10.462], [2.851, 1.706, 10.744], [0.778, 6.385, 13.216], [3.773, 2.955, 5.791], [7.704, 4.504, 8.594], [2.735, 6.032, 15.096], [6.382, 2.265, 18.421], [3.962, 6.274, 6.07], [1.108, 8.76, 8.179], [2.494, 8.252, 10.152], [6.443, 4.4, 7.563], [5.823, 9.786, 6.613], [7.312, 9.922, 6.024], [7.252, 9.042, 9.924], [1.628, 7.661, 5.844], [6.916, 2.391, 16.825], [7.561, 7.53, 15.3], [0.986, 2.712, 8.671], [5.941, 8.342, 9.171], [6.418, 5.698, 6.571], [5.719, 9.681, 8.242], [3.555, 0.317, 10.363], [2.544, 4.401, 13.09], [4.353, 1.982, 8.249], [0.433, 1.247, 6.188], [5.031, 0.62, 6.14], [8.786, 10.09, 6.577], [2.397, 6.007, 13.527], [4.927, 8.557, 10.508], [3.198, 9.506, 12.495], [1.553, 7.498, 9.081], [9.752, 8.802, 6.314], [9.444, 0.815, 5.725], [1.853, 4.984, 5.748], [1.444, 3.254, 12.897], [0.048, 4.976, 10.534], [10.23, 6.826, 14.422], [2.225, 1.94, 12.211], [0.698, 2.579, 14.127], [8.317, 0.205, 15.089], [6.368, 2.44, 10.126], [0.121, 3.906, 9.318], [8.699, 10.322, 8.192], [8.822, 7.393, 8.848], [6.698, 6.618, 10.145], [9.215, 0.43, 20.102], [0.847, 6.341, 10.06], [1.539, 1.765, 9.81], [2.088, 3.343, 7.682], [0.414, 3.973, 11.771], [8.78, 9.074, 9.38], [5.056, 2.88, 9.4], [7.205, 0.924, 16.066], [8.174, 0.436, 13.471], [5.295, 6.881, 6.713], [6.332, 5.542, 18.659], [8.187, 0.365, 24.351], [7.859, 9.115, 22.537], [5.054, 5.663, 20.231], [10.112, 9.165, 20.241], [1.196, 7.283, 20.674], [10.628, 0.37, 24.3], [5.33, 9.122, 22.341], [3.415, 6.773, 12.629], [2.5, 3.833, 19.047], [1.496, 3.865, 22.826], [2.936, 3.864, 24.353], [5.377, 7.37, 24.299], [9.333, 5.615, 23.926], [0.94, 2.134, 18.642], [8.187, 3.865, 24.355], [2.61, 2.115, 22.538], [10.32, 2.007, 20.332], [7.749, 7.398, 18.833], [4.018, 3.89, 20.395], [7.715, 4.031, 18.976], [6.396, 0.378, 20.686], [2.937, 0.364, 24.352], [9.13, 7.406, 20.496], [6.273, 8.811, 18.472], [1.276, 0.5, 20.724], [7.859, 2.117, 22.539], [4.081, 5.615, 23.927], [4.082, 9.114, 23.926], [6.746, 3.867, 22.828], [1.076, 5.593, 18.689], [10.27, 5.649, 20.254], [2.482, 7.497, 19.118], [2.609, 9.115, 22.538], [1.914, 7.6, 17.108], [6.513, 7.355, 20.632], [8.889, 5.645, 18.748], [1.256, 3.883, 20.673], [3.603, 2.111, 18.682], [6.515, 3.819, 20.657], [9.219, 3.706, 20.261], [9.821, 0.458, 15.64], [5.18, 2.035, 20.184], [1.496, 0.365, 22.827], [9.333, 2.116, 23.928], [10.628, 3.871, 24.296], [10.582, 2.122, 22.342], [9.222, 8.722, 18.316], [8.188, 7.365, 24.352], [1.497, 7.366, 22.824], [9.332, 9.115, 23.927], [2.937, 7.364, 24.35], [10.581, 9.124, 22.341], [10.58, 5.624, 22.341], [5.231, 9.183, 20.187], [1.171, 9.228, 18.962], [1.898, 0.337, 16.826], [1.47, 5.714, 16.668], [2.609, 5.614, 22.538], [2.469, 0.42, 19.038], [6.746, 7.365, 22.826], [3.949, 0.372, 20.433], [6.746, 0.365, 22.826], [5.835, 3.132, 15.923], [7.859, 5.614, 22.54], [10.628, 7.37, 24.297], [3.995, 7.424, 20.447], [4.082, 2.114, 23.928], [5.332, 2.121, 22.344], [5.377, 3.869, 24.299], [5.378, 0.367, 24.298], [5.33, 5.624, 22.343], [4.137, 5.814, 10.632], [0.211, 8.302, 14.846], [10.83, 9.195, 16.9], [3.669, 9.213, 18.618], [8.345, 3.161, 17.164], [6.824, 8.592, 12.541], [3.565, 5.682, 18.571], [6.07, 7.481, 14.662], [8.607, 6.944, 14.083], [0.773, 2.118, 16.413], [10.349, 5.717, 15.588], [8.397, 1.72, 11.302], [2.11, 3.837, 16.896], [5.14, 5.431, 16.268], [4.999, 9.655, 16.513], [0.829, 10.094, 13.192], [7.625, 6.865, 16.723]]}, "notes_on_the_results": {"known_limit": "Where our DFT code holds a lanthanide's 4f shell in the core, it uses pslibrary's PAW files with an added f projector. That projector was set by agreement with VASP, so a repeat in VASP isn't wholly independent. "}, "run_times": ["melt and quench of 2 cells with the learned potential PET-MAD, 64 runs (161 atoms): 2,192 to 5,043 s each on 4 vCPUs (AMD EPYC, Intel Xeon).", "r²SCAN relaxation in our DFT code, 128 runs (161 atoms): 113 to 1,314 s each on 16 vCPUs (AMD EPYC, Intel Xeon).", "HSE06 single point in our DFT code, 4 runs (161 atoms): 537 to 1,134 s each on 16 vCPUs (AMD EPYC, Intel Xeon)."]}